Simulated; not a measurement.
{"formula": "Mn", "space_group": "Cmcm", "property": "relaxed structure and formation energy", "method": {"name": "r²SCAN", "program": "dft", "known_error": "On elements in our tests, it missed measured volumes by 1.5% on average. Its competing phases and elements may have used any of our builds. Put on one zero, their energies agreed within 0.13 meV per atom in nine of ten, but about one magnetic run in fifty ended in another state."}, "notes": ["A learned potential took the relaxation's first steps, and DFT finished it. No distortion of lower symmetry was looked for, except any that an order of spins or orbitals brings, so the crystal may be unstable against one.", "The hull is built from a list of measured and predicted phases of these elements, in the same method. Most of those were relaxed by a learned potential and then loosely by DFT, which in a few left the potential's cell as it was.", "In our tests the cohesive energies of 22 transition metals missed by 0.4 eV per atom on average, and a compound carries its elements' errors in proportion.", "The states at the Fermi level are averaged over about 0.1 eV.", "A label such as Mn1 counts that element's sites, in the structure's order.", "r²SCAN can give a metal moments that are too large, or that the real one lacks, and can choose the wrong order.", "r²SCAN's large moments on Mn made several metals' volumes over 5% too large in our tests."], "values": {"formation_energy_eV_per_atom": 0.084, "energy_above_hull_meV_per_atom": 84, "cohesive_energy_eV_per_atom": 3.14, "band_gap_eV": 0.0, "states_at_fermi_level_per_eV_per_atom": 0.53, "unenhanced_sommerfeld_coefficient_mJ_per_K2_per_mol_of_atoms": 1.25, "density_g_per_cm3": 6.1, "volume_Å3_per_atom": 14.96, "magnetic_order": "antiferromagnetic", "kind_of_order_is_decided_in_this_method": true, "net_moment_μB_per_formula_unit": 0.0, "dimensions_of_bonding": 3, "is_polar": false, "nearest_neighbours_Å": {"Mn–Mn": 2.62}, "neighbours": {"Mn1": "13 Mn at 2.67 to 2.97 Å", "Mn2": "11 Mn at 2.62 to 2.79 Å", "Mn3": "12 Mn at 2.62 to 2.97 Å [anticuboctahedron]"}}, "measured": ["Measured on Mn (phase not stated): Sommerfeld coefficient 13.8 mJ/(K²·mol of atoms) (2 to 4 K).", "Measured on Mn (cubic): Sommerfeld coefficient 14 mJ/(K²·mol of atoms).", "Measured on Mn (α, I-43m): Sommerfeld coefficient 13.8 mJ/(K²·mol of atoms).", "Measured on Mn (P4132): band gap 0 eV (a metal, no gap).", "Measured on Mn (β, P4132): band gap 0 eV (metallic, no gap).", "Measured on Mn (I-43m): cohesive energy 67 kcal/mol (300 K).", "Measured on Mn (I-43m): cohesive energy 282 kJ/mol.", "Measured on Mn (I-43m): cohesive energy 68 kcal/mol (298 K).", "Measured on Mn (α, I-43m): density 7.43 g/cm³ (298 K).", "Measured on Mn (complex cubic, I-43m): density 7300 kg/m³ (293 K).", "Measured on Mn (β, P4332): formation enthalpy 2 kJ/mol (298 K).", "Measured on Mn (I-43m): volume 12.20 Å³/atom (diffraction).", "Measured on Mn (I-43m): volume 12.21 Å³/atom (298 K, diffraction)."], "structure": {"cell": {"a": 2.761, "b": 10.148, "c": 8.542}, "sites": [["Mn", "4c", 0, 0.0243, 0.25], ["Mn", "4c", 0, 0.7496, 0.25], ["Mn", "8f", 0, 0.3691, 0.0313]], "relaxed_in": "r²SCAN", "before_relaxation": {"source": "a calculated one from the Alexandria database", "space_group": "Cmcm", "cell": {"a": 2.475, "b": 9.244, "c": 7.646}, "sites": [["Mn", "4c", 0, 0.0185, 0.25], ["Mn", "4c", 0, 0.7522, 0.25], ["Mn", "8f", 0, 0.3737, 0.0165]]}}, "notes_on_the_results": {"notes": ["The formation energy is relative to antiferromagnetic δ-Mn (lower in r²SCAN than its usual form).", "Another structure of this formula, in space group Im-3m, lies 84 meV per atom below the crystal. That structure has a formation energy of 0.000 eV per atom and 15.0 Å³ per atom, and is listed with 1 atom in its primitive cell. On its own mesh of k-points, that structure's gap is zero in r²SCAN."]}, "run_times": {"relaxation_and_ground_state": ["The learned potential PET-OMat, first guess at the structure, which DFT may not use (8 atoms): 11 s on 4 vCPUs (AMD EPYC).", "r²SCAN single point (8 atoms, 120 k-points, spin-polarised): 3.0 min on 4 vCPUs (AMD EPYC).", "r²SCAN single point (8 atoms, 432 k-points, spin-polarised, light settings): 2.8 min on 16 vCPUs (AMD EPYC).", "r²SCAN relaxation, 5 runs (spin-polarised): from 14 s (8 atoms, 432 k-points, 4 steps) to 33 s (8 atoms, 432 k-points, 9 steps) on 16 vCPUs (AMD EPYC), summing to 2.0 min.", "r²SCAN single point, 17 runs (8 atoms, spin-polarised, light settings): from 14 s (324 k-points) to 26 s (432 k-points) on 4 vCPUs (AMD EPYC), summing to 5.5 min.", "r²SCAN single point, 8 runs (spin-polarised): from 6 s (16 atoms, 162 k-points, light settings) to 21 s (8 atoms, 800 k-points) on 16 vCPUs (AMD EPYC), summing to 1.7 min.", "r²SCAN single point, with its SCF unconverged (8 atoms, 432 k-points, spin-polarised, light settings): 2.5 min on 4 vCPUs (AMD EPYC).", "r²SCAN single point with band energies (16 atoms, 360 k-points, bands at 198 k-points, spin-polarised): 44 s on 16 vCPUs (AMD EPYC).", "Together these used 2.7 vCPU-hours."]}}